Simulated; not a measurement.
{"formula": "YSc12Al3", "space_group": "P4/mmm", "property": "orbital make-up of the electronic states", "method": {"name": "r²SCAN, with Löwdin's projections of the states", "program": "our DFT code", "known_error": "In our tests on 61 crystals, our DFT code and VASP agreed within 0.05 eV on a centre and 1 point on a share nine times in ten, but another choice of orbitals often changes a share by 10 to 60% of itself, and typically moves a centre by 0.1 eV, or by 0.3 for an early metal's d and 0.7 for a metal's p."}, "notes": ["Our DFT code projects the states on free atoms' orbitals, made orthogonal by Löwdin's method, and our own script averages over energy, so counts and shares are approximate.", "A shell's centre is the mean energy of the middle 80% of its filled states, over all its element's atoms, and its marks are the means around their 10% and 90% points. Its count includes its share of the bonds, so a formally empty shell has one too.", "Energies are from the Fermi level, and states are counted down to −17 eV. A shell may have gaps between its marks, so its centre is a mean and needn't be a level. Weight in a distant band can pull a mark far out, and the centre too.", "Densities of states are of both spins, and are converged to about 5%, except beside narrow peaks and in dips. Those at the Fermi level are averaged over about 0.1 eV, so beside a steep edge they take in its tail.", "The rest of the states lies in shells that aren't named, such as most elements' outer s, or in no orbital, as between the atoms. Most metals' empty p shells aren't projected on, so their neighbours' counts and shares take in part of that weight.", "The d shells of Y and Sc are wide enough to take in part of the neighbours' states, so their weight in the filled states and at the Fermi level can be too high.", "The remaining notes are on the crystal's structure and ground state.", "r²SCAN can give a metal moments that are too large, or that the real one lacks, and can choose the wrong order."], "caution": "The crystal's structure or ground state is in some doubt; see the notes after the results.", "structure": {"cell": {"a": 4.491, "c": 18.379}, "sites": [["Y", "1a", 0, 0, 0], ["Sc", "1c", 0.5, 0.5, 0], ["Sc", "1d", 0.5, 0.5, 0.5], ["Sc", "2h", 0.5, 0.5, 0.2619], ["Sc", "4i", 0, 0.5, 0.1407], ["Sc", "4i", 0, 0.5, 0.3804], ["Al", "1b", 0, 0, 0.5], ["Al", "2g", 0, 0, 0.2595]], "relaxed_in": "r²SCAN", "starting_structure": "a calculated one from the Alexandria database"}, "values": {"filled_shells": {"Y 4d": {"electrons_per_atom": 2.4, "centre_eV": -1.01, "lower_mark_eV": -2.2, "upper_mark_eV": -0.2}, "Sc 3d": {"electrons_per_atom": 1.8, "centre_eV": -1.01, "lower_mark_eV": -2.7, "upper_mark_eV": -0.2}, "Al 3p": {"electrons_per_atom": 2.8, "centre_eV": -1.86, "lower_mark_eV": -3.5, "upper_mark_eV": -0.8}}, "states_at_the_fermi_level_per_eV_per_atom": 0.89, "mean_states_per_eV_per_atom_in_ranges_from_the_fermi_level": {"−1.5 to 0 eV": 1.05, "−0.3 to 0 eV": 1.07, "0 to 0.3 eV": 1.11, "0 to 1.5 eV": 1.32}, "shares_at_the_fermi_level_percent": {"Sc 3d": 76, "Y 4d": 8, "Al 3p": 4, "the rest": 12}, "states_at_the_fermi_level_per_eV_per_atom_of_its_element": {"Y 4d": 1.12, "Sc 3d": 0.9, "Al 3p": 0.19}}, "ground_state": {"method": "r²SCAN", "program": "our DFT code", "energy_above_hull_meV_per_atom": 70, "magnetic_order": "ferrimagnetic", "kind_of_order_is_decided_in_this_method": false}, "notes_on_the_results": {"notes": ["Within 1.5 eV of the Fermi level the density of states, per eV and atom and averaged over about 0.1 eV, is highest (1.59) at +0.80 eV. Within 1.5 eV of the Fermi level it is lowest (0.69) at the lower end of that range.", "The remaining notes are on the crystal's structure and ground state.", "The magnetic order is undecided, since the lowest states are too close to rank with confidence."]}, "run_times": {"this_property": ["Our DFT code, r²SCAN single point with density of states (16 atoms, 192 k-points, 900-point k-mesh for the density of states, spin-polarised): 87 s on 16 vCPUs (AMD EPYC)."]}}